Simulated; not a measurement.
{"formula": "Ti4BiSb", "space_group": "Cmmm", "property": "magnetic ground state among collinear orders", "method": {"name": "r²SCAN", "program": "dft", "known_error": "On metals with no moment on V to Ni or in an f shell in our tests, it told rightly whether a magnet has a net moment or is an antiferromagnet in 4 of 7, gave moments to 7 of 18 that have no magnetic order, and made weak magnets' moments several times too large. Its competing phases and elements may have used any of our builds. Put on one zero, their energies agreed within 0.13 meV per atom in nine of ten, but about one magnetic run in fifty ended in another state."}, "notes": ["The moments are spins alone, and a site's is that within a sphere whose radius is about 0.4 of its atom's shortest bond.", "A label such as Ti1 counts that element's sites, in the structure's order.", "The values with spin–orbit coupling rest on a further run, with no atom moved and the spins started along c. All the others leave it out."], "caution": "Some of these results are doubtful; see the notes after them.", "structure": {"cell": {"a": 5.038, "b": 8.878, "c": 5.036}, "sites": [["Ti", "4i", 0, 0.3343, 0], ["Ti", "4j", 0, 0.1689, 0.5], ["Bi", "2a", 0, 0, 0], ["Sb", "2c", 0.5, 0, 0.5]], "relaxed_in": "r²SCAN", "starting_structure": "a calculated one from the Alexandria database"}, "values": {"magnetic_order": "ferromagnetic", "kind_of_order_is_decided_in_this_method": false, "net_moment_μB_per_formula_unit": 1.62, "magnetisation_T": 0.17, "site_moments_μB": {"Ti1": 0.43, "Ti2": 0.29, "Bi": -0.05, "Sb": -0.05}, "spin_polarisation_at_fermi_level_percent": -18, "with_spin_orbit": {"sizes_of_spin_moments_μB": {"Ti": {"from": 0.29, "to": 0.44}}, "net_spin_moment_μB_per_formula_unit": 1.65}, "without_it_on_the_same_k_points": {"sizes_of_spin_moments_μB": {"Ti": {"from": 0.28, "to": 0.43}}, "net_spin_moment_μB_per_formula_unit": 1.61}, "list_of_orders": [{"order": "parallel spins", "energy_meV_per_magnetic_atom": 0}, {"order": "spins opposed in all of the Ti2–Ti2 pairs at 2.90 Å, all of the other Ti1–Ti1 pairs at 2.93 Å, none of the bridged Ti1–Ti1 pairs at 5.04 Å and none of the other Ti2–Ti2 pairs at 5.04 Å", "energy_meV_per_magnetic_atom": 1.5}, {"order": "spins opposed in none of the other Ti1–Ti1 pairs at 2.93 Å and all of the bridged Ti1–Ti1 pairs at 5.04 Å (0.3 μB on only half of the Ti)", "energy_meV_per_magnetic_atom": 10.6}]}, "ground_state": {"method": "r²SCAN", "program": "dft", "energy_above_hull_meV_per_atom": 66}, "notes_on_the_results": {"notes": ["By their coarse meshes of k-points, the list's energies can be several meV off.", "The polarisation is averaged over about 0.1 eV, and is negative since it favours the minority spin.", "Another structure of this formula, one from OQMD in space group I4mm, lies 46 meV per atom below the crystal.", "The magnetic order is undecided, since the lowest states are too close to rank with confidence. One of them has opposed spins and no net moment, and the values are for another. DFT often gives a metal weak moments that the real one lacks, so this one's may not be real.", "This is the lowest state found from 28 collinear starts. The list's distances and energies, per Ti, are from rougher runs with fewer k-points, on the structure relaxed from parallel spins. With the two compared states relaxed and with the full k-points, the best other state lies 1.2 meV per Ti higher. The list leaves out further states, from +12.9 up."]}}